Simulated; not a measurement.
{"formula": "Mg6ZnIn5", "space_group": "P2/m", "property": "orbital make-up of the electronic states", "method": {"name": "r²SCAN, with Löwdin's projections of the states", "program": "our DFT code", "known_error": "In our tests on 61 crystals, our DFT code and VASP agreed within 0.05 eV on a centre and 1 point on a share nine times in ten, but another choice of orbitals often changes a share by 10 to 60% of itself, and typically moves a centre by 0.1 eV, or by 0.3 for an early metal's d and 0.7 for a metal's p."}, "notes": ["Our DFT code projects the states on free atoms' orbitals, made orthogonal by Löwdin's method, and our own script averages over energy, so counts and shares are approximate.", "A shell's centre is the mean energy of the middle 80% of its filled states, over all its element's atoms, and its marks are the means around their 10% and 90% points. Its count includes its share of the bonds, so a formally empty shell has one too.", "In our tests against measurement (in arXiv:1505.05245 and arXiv:2007.11150), r²SCAN put the d states of Zn and Cd 1.6 to 3.2 eV too high.", "Energies are from the Fermi level, and states are counted down to −17 eV. A shell may have gaps between its marks, so its centre is a mean and needn't be a level. Weight in a distant band can pull a mark far out, and the centre too.", "Densities of states are of both spins, and are converged to about 5%, except beside narrow peaks and in dips. Those at the Fermi level are averaged over about 0.1 eV, so beside a steep edge they take in its tail.", "The rest of the states lies in shells that aren't named, such as most elements' outer s, or in no orbital, as between the atoms. Most metals' empty p shells aren't projected on, so their neighbours' counts and shares take in part of that weight.", "These states are calculated without spin–orbit coupling, which would split In 5p."], "values": {"filled_shells": {"Zn 3d": {"electrons_per_atom": 10.0, "centre_eV": -7.44, "lower_mark_eV": -7.5, "upper_mark_eV": -7.3}, "In 5s": {"electrons_per_atom": 1.5, "centre_eV": -5.5, "lower_mark_eV": -8.4, "upper_mark_eV": -1.5}, "In 5p": {"electrons_per_atom": 2.9, "centre_eV": -2.99, "lower_mark_eV": -6.7, "upper_mark_eV": -0.6}}, "states_at_the_fermi_level_per_eV_per_atom": 0.35, "mean_states_per_eV_per_atom_in_ranges_from_the_fermi_level": {"−1.5 to 0 eV": 0.36, "−0.3 to 0 eV": 0.36, "0 to 0.3 eV": 0.35, "0 to 1.5 eV": 0.36}, "shares_at_the_fermi_level_percent": {"In 5p": 51, "In 5s": 11, "the rest": 38}, "states_at_the_fermi_level_per_eV_per_atom_of_its_element": {"Zn 3d": 0.007, "In 5s": 0.092, "In 5p": 0.44}}, "structure": {"cell": {"a": 5.372, "b": 6.355, "c": 7.682, "beta": 92.36}, "sites": [["Mg", "2i", 0, 0.2445, 0], ["Mg", "4o", 0.3377, 0.2456, 0.6747], ["Zn", "1d", 0.5, 0, 0], ["In", "1e", 0.5, 0.5, 0], ["In", "2m", 0.1703, 0, 0.3289], ["In", "2n", 0.1668, 0.5, 0.3374]], "relaxed_in": "r²SCAN", "starting_structure": "a calculated one from the Alexandria database"}, "ground_state": {"method": "r²SCAN", "program": "our DFT code", "energy_above_hull_meV_per_atom": 27, "magnetic_order": "none"}, "notes_on_the_results": {"notes": ["Within 1.5 eV of the Fermi level the density of states, per eV and atom and averaged over about 0.1 eV, is highest (0.39) at +1.45 eV. Within 1.5 eV of the Fermi level it is lowest (0.33) at +0.50 eV."]}, "run_times": {"this_property": ["Our DFT code, r²SCAN single point with density of states (12 atoms, 210 k-points, 1,188-point k-mesh for the density of states): 43 s on 16 vCPUs (AMD EPYC)."]}}